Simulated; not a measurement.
{"formula": "Sr3CoTi2O9", "space_group": "P-3m1", "property": "surface energy and band edges", "of": {"face": "(1 0 -1 0)", "terminations": ["half a plane of O, with SrTiO at 0.80 Å, 2 O at 1.59 Å and SrCoO at 2.36 Å beneath it as cut", "half a plane of O, with SrTiO at 0.80 Å, 2 O at 1.59 Å and SrCoO at 2.36 Å beneath it as cut"]}, "method": {"name": "r²SCAN+U (U = 2.3 eV on Co and 1.4 eV on Ti) on a slab", "program": "dft"}, "notes": ["The cut leaves half of one plane on each side, and a face that ends in a whole plane can have very different values.", "The cut breaks 27.5 Sr–O (2.70 to 2.75 Å) and 11.0 Ti–O (1.94 to 1.95 Å) bonds per nm², for the two new faces together.", "The slab's two sides end in the same planes, but their atoms may lie differently, so its energy and stress are their means, and any pair of numbers has one for each.", "In the slab, the orbitals that have a U started from the crystal's own filling. The free atoms were slightly shaken. The outer ions' other fillings weren't searched, and one may lie lower.", "The slab is bare and stoichiometric. A learned potential (PET-OMat) chose its cut and starting positions, from which r²SCAN+U relaxed it.", "The remaining notes are on the crystal's structure and ground state.", "In our tests on oxides, the gap in r²SCAN with a U missed measured ones by 0.5 eV on average, and was about as often too wide as too narrow.", "r²SCAN+U can choose the wrong magnetic order, or give one to a crystal that really has none."], "caution": "Some of these results are doubtful; see the notes after them.", "structure": {"cell": {"a": 5.451, "c": 6.68}, "sites": [["Sr", "1a", 0, 0, 0], ["Sr", "2d", "1/3", "2/3", 0.3374], ["Co", "1b", 0, 0, 0.5], ["Ti", "2d", "1/3", "2/3", 0.829], ["O", "3e", 0.5, 0, 0], ["O", "6i", 0.1631, 0.8369, 0.6624]], "relaxed_in": "r²SCAN+U (U = 2.3 eV on Co and 1.4 eV on Ti)", "starting_structure": "a calculated one from the Alexandria database", "slab": {"atoms": 90, "thickness_A": 14.2, "surface_cell": {"a": 8.62, "b": 8.62, "gamma": 101.6}}}, "values": {"mean_surface_energy_J_per_m2": null, "ionisation_energy_eV": null, "electron_affinity_eV": null}, "ground_state": {"method": "r²SCAN+U", "program": "dft", "energy_above_hull_meV_per_atom": 24, "magnetic_order": "antiferromagnetic"}, "notes_on_the_results": {"notes": ["The slab, or the cell that it's set against, may not have kept the crystal's state of spins and orbitals. So its figures are unreliable, and none is given as a value."], "on_the_method": {"known_error": "None applies, since it gives no value."}}, "run_times": {"this_property": ["The learned potential PET-OMat, first guess at the structure, which DFT may not use (30 atoms): 13 s on 4 vCPUs (AMD EPYC).", "The learned potential PET-OMat, screening and relaxations of candidate slabs, 4 runs: from 51 s (at most 96 atoms, 1 face) to 7.6 min (at most 200 atoms, 6 faces) on 16 vCPUs, summing to 15 min.", "r²SCAN+U single point, 13 runs (spin-polarised): from 39 s (30 atoms, 54 k-points) to 16 min (150 atoms, 9 k-points, cell with vacuum) on 16 vCPUs, summing to 54 min.", "r²SCAN+U single point, 2 runs (spin-polarised, cell with vacuum): 40 min (90 atoms, 70 k-points) and 59 min (150 atoms, 49 k-points) on 32 vCPUs (Intel Xeon).", "r²SCAN+U relaxation in a fixed cell, 6 runs (spin-polarised): from 81 s (30 atoms, 54 k-points, 6 steps) to 11 min (90 atoms, 4 k-points, cell with vacuum, 21 steps) on 16 vCPUs, summing to 29 min.", "r²SCAN+U single point with band energies (30 atoms, 24 k-points, bands at 1 k-point, spin-polarised): 10 s on 16 vCPUs (AMD EPYC).", "HSE06 single point with band energies (30 atoms, 24 k-points, bands at 4 k-points, spin-polarised): 4.5 min on 16 vCPUs (Intel Xeon).", "Together these used 80 vCPU-hours.", "These runs were for 4 cuts of its faces together."]}}